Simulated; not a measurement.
{"formula": "W3Fe3C", "space_group": "Fd-3m", "property": "electric field gradients and quadrupole couplings", "method": {"name": "r²SCAN", "program": "dft", "known_error": "In our tests on 74 crystals, none a known magnet or with a U, 83 quadrupole couplings lay typically 10% from the measured ones, but small ones can be far off, and in four salts with nearly degenerate d orbitals Fe's Mössbauer splittings were mostly 1.6 to 3 times too large."}, "notes": ["The gradients are for atoms at rest. Vzz is the tensor's principal value of largest size. A site's number counts its element's sites in the structure's order.", "Spin–orbit coupling is left out, which can move the gradients at and beside W. In our tests it moved some heavy elements' by next to nothing, and Bi's in Bi₂Se₃ by over half.", "We haven't compared a gradient at W with measurement, so the known error doesn't cover it.", "The gradients are those of the magnetic state, whose order, uneven filling of the orbitals or slight distortion can give a site a gradient or an asymmetry that the structure's symmetry forbids. Where it makes a site's atoms differ, the largest is given.", "The remaining notes are on the crystal's structure and ground state.", "r²SCAN puts the magnetic metals Cr, Fe and Co too low in energy beside many of their compounds, so one that has been made can seem unstable, most of all where that element is among its competing phases.", "r²SCAN can give a metal moments that are too large, or that the real one lacks, and can choose the wrong order."], "caution": "Some of these results are doubtful; see the notes after them.", "structure": {"origin_choice": 2, "cell": {"a": 11.174}, "sites": [["W", "48f", 0.4313, 0.125, 0.125], ["Fe", "16c", 0, 0, 0], ["Fe", "32e", 0.2069, 0.2069, 0.2069], ["C", "16d", 0.5, 0.5, 0.5]], "relaxed_in": "r²SCAN", "starting_structure": "a calculated one from the Materials Project"}, "values": {"sites": {"W": {"Vzz_1e21_V_per_m2": -15.5, "asymmetry": 0.94}, "Fe1": {"Vzz_1e21_V_per_m2": -4.13, "asymmetry": 0.0}, "Fe2": {"Vzz_1e21_V_per_m2": -0.3, "asymmetry": 0.0}, "C": {"Vzz_1e21_V_per_m2": -0.12, "asymmetry": 0.0, "Vzz_axis": "along ⟨111⟩"}}}, "ground_state": {"method": "r²SCAN", "program": "dft", "energy_above_hull_meV_per_atom": 91, "magnetic_order": "ferromagnetic"}, "notes_on_the_results": {"notes": ["Among the atoms of C, Vzz lies along 4 different directions.", "By Löwdin's projections, C's p orbital along the axis of Vzz holds 1.18 electrons, and the two across it 1.16 each on average. These counts move charge from anions to cations, so they compare only between sites with like neighbours, and to about 0.03 electron. In our tests an imbalance of under 0.2 electron followed the gradient poorly.", "At W, Fe1 and Fe2, a coarser mesh of k-points may change the gradient by up to a quarter, or by 0.04 × 10²¹ V/m² where it is small.", "Where the asymmetry is near 1, Vzz's sign and axis say little."]}, "run_times": {"this_property": ["r²SCAN single point with electric field gradients, 2 runs (28 atoms, spin-polarised): 44 s (7×7×7 k-mesh) and 46 s (6×6×6 k-mesh) on 16 vCPUs (AMD EPYC).", "r²SCAN single point (28 atoms, 7×7×7 k-mesh, spin-polarised): 54 s on 16 vCPUs (AMD EPYC).", "Together these used 38 vCPU-minutes."]}}